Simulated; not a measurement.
{"formula": "YBiGeO5", "space_group": "Pbca", "property": "relaxed structure and formation energy", "method": {"name": "r²SCAN", "program": "dft", "known_error": "On oxides and halides in our tests, it missed measured formation enthalpies by 0.07 eV per atom and volumes by 1% on average. Its competing phases and elements may have used any of our builds. Put on one zero, their energies agreed within 0.13 meV per atom in nine of ten, but about one magnetic run in fifty ended in another state."}, "notes": ["A learned potential took the relaxation's first steps, and DFT finished it. No distortion of lower symmetry was looked for, except any that an order of spins or orbitals brings, so the crystal may be unstable against one.", "The values with spin–orbit coupling rest on a further run, with no atom moved. All the others leave it out. In our tests on four compounds of Pb, formation energies lay 0.12 eV per atom below measured enthalpies on average without the coupling, and 0.03 below with it.", "The hull is built from a list of measured and predicted phases of these elements, in the same method. Most of those were relaxed by a learned potential and then loosely by DFT, which in a few left the potential's cell as it was.", "In our tests the cohesive energies of 22 transition metals missed by 0.4 eV per atom on average, and a compound carries its elements' errors in proportion.", "Without spin–orbit coupling, which lowers free atoms of Tl, Pb, Bi and Po, the cohesive energy is too high.", "A label such as O1 counts that element's sites, in the structure's order.", "Our list of phases has no other structure of this formula, so none was compared.", "The relaxed crystal is itself among the listed phases, one from the Materials Project.", "With spin–orbit coupling a gap in r²SCAN is usually too narrow, so it needn't be nearer the real one than the gap without."], "caution": "Some of these results are doubtful; see the notes after them.", "structure": {"cell": {"a": 5.351, "b": 15.274, "c": 11.066}, "sites": [["Y", "8c", 0.01, 0.0531, 0.141], ["Bi", "8c", 0.0441, 0.7375, 0.1475], ["Ge", "8c", 0.0076, 0.0967, 0.5962], ["O", "8c", 0.0621, 0.1984, 0.6693], ["O", "8c", 0.1415, 0.5216, 0.81], ["O", "8c", 0.1869, 0.6251, 0.0267], ["O", "8c", 0.1982, 0.5631, 0.542], ["O", "8c", 0.2489, 0.1519, 0.2644]], "relaxed_in": "r²SCAN", "before_relaxation": {"source": "a calculated one from the Materials Project", "space_group": "Pbca", "cell": {"a": 5.411, "b": 15.431, "c": 11.2}, "sites": [["Y", "8c", 0.0084, 0.0533, 0.1411], ["Bi", "8c", 0.0442, 0.738, 0.1483], ["Ge", "8c", 0.0094, 0.0967, 0.596], ["O", "8c", 0.0639, 0.1982, 0.6698], ["O", "8c", 0.1381, 0.5207, 0.811], ["O", "8c", 0.1858, 0.6261, 0.0262], ["O", "8c", 0.1944, 0.5635, 0.5428], ["O", "8c", 0.2479, 0.1513, 0.2645]]}}, "values": {"formation_energy_eV_per_atom": -2.398, "energy_above_hull_meV_per_atom": 0, "cohesive_energy_eV_per_atom": 5.46, "band_gap_eV": 4.06, "gap_is_direct": false, "least_direct_gap_eV": 4.13, "density_g_per_cm3": 6.62, "volume_Å3_per_atom": 14.13, "magnetic_order": "none", "formation_energy_with_spin_orbit_eV_per_atom": -2.34, "band_gap_with_spin_orbit_eV": 3.74, "least_direct_gap_with_spin_orbit_eV": 3.8, "dimensions_of_bonding": 3, "is_polar": false, "nearest_neighbours_Å": {"Ge–O": 1.74, "Bi–O": 2.15, "Y–O": 2.3}, "neighbours": {"Y": "7 O at 2.30 to 2.40 Å", "Bi": "5 O at 2.15 to 2.34 Å", "Ge": "4 O at 1.74 to 1.78 Å [GeO₄ tetrahedron, angles 103 to 115°]", "O1": "1 Ge at 1.78 Å and 2 Bi at 2.32 and 2.34 Å", "O2 and O4": "1 Ge at 1.74 to 1.76 Å and 2 Y at 2.30 to 2.34 Å", "O3": "1 Ge at 1.77 Å, 1 Bi at 2.31 Å and 1 Y at 2.33 Å", "O5": "2 Bi at 2.15 and 2.26 Å and 2 Y at 2.31 and 2.40 Å"}, "shortest_distances_of_other_pairs_Å": {"Bi–Ge": 3.46, "Y–Ge": 3.49, "Bi–Bi": 3.51, "Y–Y": 3.52, "Ge–Ge": 3.64, "Y–Bi": 3.67}, "lowest_mixture_of_other_formulas": [{"formula": "Y2Ge2O7", "space_group": "Fd-3m", "share_of_atoms": 0.637, "formation_energy_eV_per_atom": -2.854, "structure_is_from": "the Materials Project"}, {"formula": "Bi12GeO20", "space_group": "I23", "share_of_atoms": 0.302, "formation_energy_eV_per_atom": -1.363, "structure_is_from": "the Materials Project"}, {"formula": "Y3Bi5O12", "space_group": "I-43m", "share_of_atoms": 0.061, "formation_energy_eV_per_atom": -2.28, "structure_is_by_analogy": true}], "energy_above_that_mixture_meV_per_atom": -29}, "notes_on_the_results": {"notes": ["Through its 7 O, Y shares edges with 3 Y and 2 Bi, and corners with 1 Bi and 5 Ge. Through its 5 O, Bi shares edges with 2 Y and 2 Bi, and corners with 1 Y and 3 Ge. Through its 4 O, Ge shares corners with 5 Y and 3 Bi.", "The formation energy is relative to hcp Y (ferromagnetic in r²SCAN, unlike the real metal; the moments lower that metal by about 40 meV per Y atom), rhombohedral Bi, diamond Ge and O₂ molecules.", "No moments survive from a start with parallel spins.", "The band gap is indirect, from a point near k = (0.27, 0, 0) to Γ. The least direct gap lies at Γ. Here k is in the reciprocal axes of the conventional cell.", "Its band edges weren't searched for again with spin–orbit coupling, so its gap with that may be too wide.", "Without spin–orbit coupling, a wide gap in r²SCAN of an oxide of Bi is typically within about 10% of the measured edge of absorption."]}, "run_times": {"relaxation_and_ground_state": ["The learned potential PET-MAD, first guess at the structure, which DFT may not use (64 atoms): 19 s on 4 vCPUs (AMD EPYC).", "r²SCAN single point, 2 runs (64 atoms): 20 s (48 k-points) and 40 s (12 k-points, spin-polarised) on 16 vCPUs.", "r²SCAN single point (64 atoms, 8 k-points): 69 s on 4 vCPUs (Intel Xeon).", "r²SCAN relaxation (64 atoms, 12 k-points, 4 steps): 37 s on 16 vCPUs (Intel Xeon).", "r²SCAN single point with band energies, 3 runs (64 atoms, 12 k-points): from 31 s (bands at 7 k-points) to 71 s (bands at 40 k-points) on 16 vCPUs (Intel Xeon), summing to 2.3 min.", "r²SCAN+SOC single point with band energies (64 atoms, 8 k-points, bands at 13 k-points): 3.1 min on 16 vCPUs (Intel Xeon).", "Together these used 2.0 vCPU-hours."]}}